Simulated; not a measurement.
{"formula": "Ca4Al6O12(SO4)", "space_group": "I-43m", "property": "electronic permittivity and Born charges", "method": {"name": "HSE06 perturbation theory, with the ions held, on the structure from r²SCAN", "program": "dft", "known_error": "In our tests of HSE06 on 19 crystals without moments, the electronic permittivity was typically 2% from the measured one, and at worst 35% too low."}, "notes": ["The indices and the reflectance, at normal incidence, hold well below the gap and above the vibrations, and the polarisability is by Clausius and Mossotti's relation.", "Tensors have x along a and y in the plane of a and b, and a Born tensor is that of the atom at its site's listed position, with a row for each direction of the field. An element's sites are numbered in the structure's order.", "The remaining notes are on the crystal's structure and ground state.", "The gap in r²SCAN is typically 20 to 30% too narrow, by our tests."], "caution": "Some of these results are doubtful; see the notes after them.", "structure": {"cell": {"a": 9.083}, "sites": [["Ca", "8c", 0.1873, 0.1873, 0.1873], ["Al", "12d", 0.25, 0.5, 0], ["S", "2a", 0, 0, 0], ["O", "8c", 0.4058, 0.4058, 0.4058], ["O", "24g", 0.1463, 0.1463, 0.4289]], "relaxed_in": "r²SCAN", "starting_structure": "a calculated one from the Materials Project"}, "values": {"electronic_permittivity": 2.48, "refractive_index": 1.57, "principal_refractive_indices": [1.575, 1.575, 1.575], "birefringence": 0.0, "reflectance_below_the_gap": 0.05, "electronic_polarisability_Å3_per_formula_unit": 29.5, "electronic_permittivity_tensor": [[2.48, 0, 0], [0, 2.48, 0], [0, 0, 2.48]], "born_charges_e": [{"site": "Ca", "mean": 2.32, "tensor": [[2.32, -0.06, -0.06], [-0.06, 2.32, -0.06], [-0.06, -0.06, 2.32]]}, {"site": "Al", "mean": 2.5, "tensor": [[2.44, 0, 0], [0, 2.53, 0.03], [0, -0.03, 2.53]]}, {"site": "S", "mean": 2.94}, {"site": "O1", "mean": -1.34, "tensor": [[-1.34, -0.28, -0.28], [-0.28, -1.34, -0.28], [-0.28, -0.28, -1.34]]}, {"site": "O2", "mean": -1.82, "tensor": [[-1.8, 0.48, 0.11], [0.48, -1.8, 0.11], [0.07, 0.07, -1.87]]}]}, "measured": ["Measured on Ca4Al6(SO4)O12 (ye'elimite, I4132): refractive index 1.568 (at 589 nm).", "Measured on Ca4Al6O12(SO4) (sodalite-like): refractive index 1.566 (at 589 nm)."], "ground_state": {"method": "r²SCAN", "program": "dft", "energy_above_hull_meV_per_atom": 37, "magnetic_order": "none"}, "notes_on_the_results": {"notes": ["The structure's stability wasn't tested in HSE06. In r²SCAN a vibration at Γ is imaginary, at 103i cm⁻¹.", "The remaining notes are on the crystal's structure and ground state.", "Another structure of this formula, one from the Materials Project in space group Aem2, lies 28 meV per atom below the crystal."]}, "run_times": {"this_property": ["HSE06 single point (27 atoms, 2×2×2 k-mesh): 12 s on 16 vCPUs (Intel Xeon).", "HSE06 DFPT permittivity and Born charges with their ground state (27 atoms, 2×2×2 k-mesh, further k-points of its own for the field's response): 24 s on 16 vCPUs (AMD EPYC).", "Together these used 9.6 vCPU-minutes."]}}